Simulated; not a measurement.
{"formula": "C15H14BrNO2", "space_group": "P-1", "property": "orbital make-up of the electronic states", "method": {"name": "r²SCAN+rVV10, with Löwdin's projections of the states", "program": "our DFT code", "known_error": "In our tests on 61 crystals, our DFT code and VASP agreed within 0.05 eV on a centre and 1 point on a share nine times in ten, but another choice of orbitals often changes a share by 10 to 60% of itself, and typically moves a centre by 0.1 eV, or by 0.3 for an early metal's d and 0.7 for a metal's p."}, "notes": ["Our DFT code projects the states on free atoms' orbitals, made orthogonal by Löwdin's method, and our own script averages over energy, so counts and shares are approximate.", "A shell's centre is the mean energy of the middle 80% of its filled states, over all its element's atoms, and its marks are the means around their 10% and 90% points. Its count includes its share of the bonds, so a formally empty shell has one too.", "Energies are from the valence-band top, and states are counted down to −12 eV. A shell may have gaps between its marks, so its centre is a mean and needn't be a level. Weight in a distant band can pull a mark far out, and the centre too.", "The shares of the highest filled and the lowest empty state are means over any states that are degenerate with them. Those within 0.3 eV can differ, since a flatter band nearby can outweigh that state.", "The rest of the states lies in shells that aren't named, such as most elements' outer s, or in no orbital, as between the atoms.", "These states are calculated without spin–orbit coupling, which would split Br 4p.", "The remaining notes are on the crystal's structure and ground state.", "In a crystal of molecules, the gap in r²SCAN+rVV10 was typically 35 to 45% narrower than by G₀W₀ in our tests."], "caution": "Some of these results are doubtful; see the notes after them.", "structure": {"cell": {"a": 4.808, "b": 11.646, "c": 11.618, "alpha": 77.02, "beta": 85.75, "gamma": 85.16}, "sites": [["C", "2i", 0.0555, 0.4394, 0.3221], ["C", "2i", 0.0576, 0.4188, 0.8581], ["C", "2i", 0.0867, 0.5497, 0.2468], ["C", "2i", 0.0792, 0.1319, 0.0871], ["C", "2i", 0.1248, 0.637, 0.7052], ["C", "2i", 0.1956, 0.2412, 0.0064], ["C", "2i", 0.2335, 0.497, 0.8842], ["C", "2i", 0.2702, 0.6056, 0.8077], ["C", "2i", 0.2892, 0.0623, 0.1695], ["C", "2i", 0.32, 0.0648, 0.6779], ["C", "2i", 0.3658, 0.1053, 0.2646], ["C", "2i", 0.3907, 0.6036, 0.3732], ["C", "2i", 0.3885, 0.1095, 0.7722], ["C", "2i", 0.4148, 0.9548, 0.1521], ["C", "2i", 0.4391, 0.9576, 0.6584], ["H", "2i", 0.0089, 0.0776, 0.0309], ["H", "2i", 0.1092, 0.8405, 0.8644], ["H", "2i", 0.1704, 0.4127, 0.4015], ["H", "2i", 0.1927, 0.7144, 0.057], ["H", "2i", 0.1511, 0.7221, 0.6455], ["H", "2i", 0.2421, 0.5855, 0.4501], ["H", "2i", 0.2705, 0.1889, 0.2795], ["H", "2i", 0.2929, 0.1932, 0.7861], ["H", "2i", 0.3385, 0.4717, 0.966], ["H", "2i", 0.3603, 0.9192, 0.0787], ["H", "2i", 0.4085, 0.6651, 0.83], ["H", "2i", 0.3834, 0.9246, 0.5837], ["H", "2i", 0.5007, 0.6808, 0.3757], ["H", "2i", 0.4598, 0.4725, 0.6261], ["O", "2i", 0.2483, 0.6323, 0.2665], ["O", "2i", 0.4425, 0.2621, 0.0054], ["N", "2i", 0.0077, 0.3101, 0.9355], ["Br", "2i", 0.0649, 0.1555, 0.5695]], "relaxed_in": "r²SCAN+rVV10", "starting_structure": "a measured one from the Crystallography Open Database"}, "values": {"filled_shells": {"C 2p": {"electrons_per_atom": 2.8, "centre_eV": -5.2, "lower_mark_eV": -9.4, "upper_mark_eV": -1.4}, "H 1s": {"electrons_per_atom": 0.7, "centre_eV": -6.04, "lower_mark_eV": -9.9, "upper_mark_eV": -3.4}, "O 2p": {"electrons_per_atom": 4.4, "centre_eV": -4.17, "lower_mark_eV": -7.9, "upper_mark_eV": -1.0}, "N 2p": {"electrons_per_atom": 3.7, "centre_eV": -6.14, "lower_mark_eV": -10.7, "upper_mark_eV": -1.2}, "Br 4p": {"electrons_per_atom": 5.0, "centre_eV": -2.82, "lower_mark_eV": -6.0, "upper_mark_eV": -1.3}}, "shares_within_0.3_eV_of_the_valence_band_top_percent": {"C 2p": 62, "O 2p": 24, "N 2p": 10, "H 1s": 2, "the rest": 1}, "shares_within_0.3_eV_of_the_conduction_band_bottom_percent": {"C 2p": 83, "O 2p": 5, "H 1s": 3, "Br 4p": 1, "the rest": 8}, "shares_of_the_highest_filled_state_percent": {"C 2p": 63, "O 2p": 24, "N 2p": 9, "H 1s": 2, "the rest": 1}, "shares_of_the_lowest_empty_state_percent": {"C 2p": 85, "O 2p": 3, "H 1s": 3, "the rest": 9}}, "ground_state": {"method": "r²SCAN+rVV10", "program": "our DFT code", "energy_above_hull_meV_per_atom": 224, "magnetic_order": "none"}, "notes_on_the_results": {"notes": ["What a shell has below the lowest energy that is counted, as in the 2s bands of N, O and F, is left out, so its count can be short. That limit may run through a band here, so the marks and centres of N 2p may depend on it.", "The remaining notes are on the crystal's structure and ground state.", "Its volume ends 9% smaller than in the measured structure from which it began. The calculation leaves out thermal and zero-point expansion."]}, "run_times": {"this_property": ["Our DFT code, r²SCAN+rVV10 single point with density of states (66 atoms, 54 k-points, 300-point k-mesh for the density of states): 4.1 min on 16 vCPUs (Intel Xeon)."]}}